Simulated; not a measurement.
{"title": "Selective deposition: the packing of a layer of CF₃COOH [trifluoroacetic acid] on amorphous SiO₂ with 4.1 OH per nm²", "series": [{"series": "Selective deposition: a layer of CF₃COOH [trifluoroacetic acid] on each surface", "what_changes": "the surface"}, {"series": "Selective deposition: a layer of each inhibitor on amorphous SiO₂ with 4.1 OH per nm²", "what_changes": "the inhibitor"}], "layer": "a layer of C₂O₂F₃ from CF₃COOH, held by O–Si bonds, in place of some of the face's OH", "equation": "CF₃COOH + OH* → C₂O₂F₃* + H₂O", "notation": "A star marks what is bound to the surface.", "method": {"slab": "The slab was cut from a glass that the learned potential PET-MAD-S 1.6 quenched from the melt, and that r²SCAN+rVV10 relaxed to zero stress. Its lower part is held, and the cut bonds there are capped with H or OH. That potential chose which silanols to condense, and annealed the top, and r²SCAN+rVV10 then chose among several forms. For this record DFT relaxed all but the 34 held atoms of the slab's 101 (Si₂₉H₁₂O₆₀), in a periodic cell of 12.05 by 12.04 Å at 91° (1.45 nm²) that is 27.5 Å high.", "dft": "Plane-wave PAW DFT, with a cutoff of 570 eV (around which the plane waves fade out), the Γ point alone, Gaussian smearing of 0.01 eV and a dipole correction. Each gas is one molecule in a box, at the same cutoff. Structures were converged on r²SCAN+rVV10's own forces, nearly always to 0.04 eV/Å, and to 0.1 unless a doubt says otherwise, by our optimiser, in which a learned potential only chooses the next point. Each energy is then a single point with a search for lower electronic states, magnetic ones included. The values in HSE06-D3(BJ), optB88-vdW, rev-vdW-DF2 and ωB97M-V are such single points on r²SCAN+rVV10's structures, and not those methods' own minima or saddles.", "form": "Its form is the product of a first reaction on the clean face: condensation of its O–H with the face's O–H group. Our rule on r²SCAN+rVV10's rates picked it as the likeliest to last, of the forms that were calculated.", "search": "Molecules were added one at a time, from 477 starts in all, which the potential PET-MAD (PET-MAD-S 1.6, learned from r²SCAN without spin), with D3(BJ) added, relaxed and ranked. In that search each took the lowest site that was left, and the earlier ones kept theirs, though DFT may have preferred other sites at each coverage. The best were also annealed from 450 K with a second learned potential. At each listed coverage DFT took a few steps from the best few of each search, and relaxed the lowest. A lower packing may exist."}, "known_errors": ["This method's transition states missed our check against measurements: r²SCAN+rVV10 put 18 of 19, mostly of small molecules on silicon and metals, lower against the gas than experiments do, and was off by 0.38 eV on average (76% of their mean size, or 3.7 decades in a rate at 250 °C), and rev-vdW-DF2 by 0.30 eV (59%). A second check judged r²SCAN+rVV10's mean errors by pass marks that we fixed beforehand. Its measurements are mostly of small molecules, and its desorptions mostly of weakly bound ones, near 200 K. The 55 free-energy barriers to desorption from metals were 22% off, mostly too high, which passes, but is no better than guessing one value for all (rev-vdW-DF2 was 30% off, mostly too low, and misses). Without Au and Ag r²SCAN+rVV10's error is 32%, which would miss. The 31 on bare oxides and graphite were 18% off, which passes (rev-vdW-DF2 was 29% off, and misses). The 20 prefactors of desorption were 1.5 decades off, mostly too high, which only just passes, but is no better than guessing one value for all. The 16 free-energy barriers to a first reaction on metals were 26% off, mostly too low, which misses (rev-vdW-DF2 was 26% off, mostly too low, and misses). The 14 free-energy barriers to a layer's decomposition on metals were 51% off, mostly too high, which misses, and is no better than guessing one value for all (rev-vdW-DF2 was 50% off, and misses). The worst was four times too high, in a perfect layer that left its fragments no free site, and 3 more layers gave no value. The 10 chances that a precursor reacts at a collision were 4.2 decades off, too high in 8, which misses, and is no better than guessing one value for all (rev-vdW-DF2 was 4.0 decades off, too high in 8, and misses). About half of those references are our estimates from the dose that saturates a face, whereas the calculation is for its best site. The 12 chances that H₂ or CH₄ reacts at a collision with a metal were 1.6 decades off, too high in 12, which passes (rev-vdW-DF2 was 1.0 decades off, too high in 10, and passes). The 43 full layers' densities were 27% off, which misses. On metals the outcome was right for 42 of 43 molecules that react on heating, and 18 of 27 that leave whole, which misses. Another 5 of its slowest cases hadn't ended. No rate was checked for a precursor of Mo, Ru or Hf, on a native oxide, or for any precursor on a layer.", "Of 30 random early layers that were searched again, twice as hard and from another seed, 28 (nine on conductors) were compared in r²SCAN+rVV10, as the other two had since been given another form. The full layer's count changed in 10 (36%), by one molecule in seven and by two in three, so its density is rough. At the same coverage the mean energy of adding moved by 0.05 eV on average (4% of its mean size), either way. The first molecule's moved by over 0.1 eV in five, and by 0.69 eV (32%) at most.", "This is one patch of 1.5 nm² of one glass, whose sites differ from each other and from other patches'. It has strained small rings, and hollows about 5 Å deep.", "Every molecule takes one form, that of the first on the clean face, and counts only if it lies about as close to the face as that. Later reactions, such as further bonds to the face or cross-links, are left out, as are the barriers to adding each molecule. The cell holds a whole number of molecules, so the density comes in steps of 0.69 per nm². A real layer has disorder and gaps that so small a cell can't show.", "Energies are electronic ones, extrapolated to no smearing, with no zero-point, thermal or entropy terms and no spin–orbit coupling. They hold for this slab and coverage, and the slab's size wasn't varied for this case.", "These are calculated steps on ideal slabs, and no forecast of whether or where a film grows, even where the methods agree. A rule that we built on such steps called 22 of 50 published cases of selective deposition rightly (44%), where always saying “no selectivity” gets 25.", "The SiO₂ slab isn't in its lowest form. The values here count from the slab as it was prepared, unless they say otherwise."], "coverages": {"about": "An energy of adding is the equation's, for each molecule that was added since the row before, and is negative where that is favourable. Heights are those of each molecule's top atom above the clean face's four highest heavy atoms. The hidden share and the widest opening (a circle's diameter) are of the molecules' van der Waals spheres, seen from straight above. The spacing is the mean distance to the nearest molecule's foot. Charges are Bader's, for each molecule's largest fragment. All but the energies are r²SCAN+rVV10's.", "in_order": [{"molecules": 0, "per_nm2": 0.0, "protons_on_the_face": {"O–H": 6}, "dipole_e_Å": -0.49, "levels_from_the_vacuum_eV": {"highest_filled": -8.16, "lowest_empty": -1.93}}, {"molecules": 1, "per_nm2": 0.7, "energy_of_adding_eV": {"r²SCAN+rVV10": -0.07, "rev-vdW-DF2": -0.05, "optB88-vdW": -0.14, "HSE06-D3(BJ)": -0.09, "ωB97M-V": -0.08}, "bonds_to_the_face": {"O–Si": {"for_each_molecule": 1.0, "mean_Å": 1.67}}, "hydrogen_bonds": {"the face's O–H to its O": {"for_each_molecule": 1.0, "mean_Å": 1.8}}, "heights_Å": [2.2], "spacing_Å": 12.0, "hidden_share": 0.17, "widest_opening_Å": 10.9, "charge_e": -0.86, "protons_on_the_face": {"O–H": 5}, "dipole_e_Å": -0.82, "levels_from_the_vacuum_eV": {"highest_filled": -8.5, "lowest_empty": -3.11}}, {"molecules": 2, "per_nm2": 1.4, "bonds_to_the_face": {"O–Si": {"for_each_molecule": 1.0, "mean_Å": 1.67}}, "hydrogen_bonds": {"the face's O–H to its O": {"for_each_molecule": 0.5, "mean_Å": 1.81}}, "heights_Å": [1.9, 2.0], "spacing_Å": 7.0, "hidden_share": 0.32, "widest_opening_Å": 6.7, "charge_e": -0.86, "protons_on_the_face": {"O–H": 4}, "dipole_e_Å": -1.0, "levels_from_the_vacuum_eV": {"highest_filled": -8.16, "lowest_empty": -3.27}}, {"molecules": 3, "per_nm2": 2.1, "bonds_to_the_face": {"O–Si": {"for_each_molecule": 1.0, "mean_Å": 1.66}}, "hydrogen_bonds": {"the face's O–H to its O": {"for_each_molecule": 0.3, "mean_Å": 1.86}}, "heights_Å": [1.5, 2.6, 3.5], "spacing_Å": 3.9, "hidden_share": 0.42, "widest_opening_Å": 6.2, "charge_e": -0.86, "protons_on_the_face": {"O–H": 3}, "dipole_e_Å": -0.92, "levels_from_the_vacuum_eV": {"highest_filled": -8.18, "lowest_empty": -2.98}}, {"molecules": 4, "per_nm2": 2.8, "bonds_to_the_face": {"O–Si": {"for_each_molecule": 1.0, "mean_Å": 1.67}}, "hydrogen_bonds": {"the face's O–H to its O": {"for_each_molecule": 0.5, "mean_Å": 1.82}}, "heights_Å": [0.7, 2.6, 2.7, 3.6], "spacing_Å": 3.6, "hidden_share": 0.56, "widest_opening_Å": 4.5, "charge_e": -0.85, "protons_on_the_face": {"O–H": 2}, "dipole_e_Å": -0.68, "levels_from_the_vacuum_eV": {"highest_filled": -8.22, "lowest_empty": -3.12}}, {"molecules": 5, "per_nm2": 3.4, "is": "the full layer", "bonds_to_the_face": {"O–Si": {"for_each_molecule": 1.0, "mean_Å": 1.66}}, "hydrogen_bonds": {"the face's O–H to its O": {"for_each_molecule": 0.2, "mean_Å": 1.77}}, "heights_Å": [0.7, 1.6, 2.5, 2.7, 3.6], "spacing_Å": 3.7, "hidden_share": 0.7, "widest_opening_Å": 3.2, "charge_e": -0.85, "protons_on_the_face": {"O–H": 1}, "dipole_e_Å": -0.94, "levels_from_the_vacuum_eV": {"highest_filled": -8.24, "lowest_empty": -3.26}}, {"molecules": 6, "per_nm2": 4.1, "is": "one more than the full layer", "bonds_to_the_face": {"O–Si": {"for_each_molecule": 1.0, "mean_Å": 1.65}}, "heights_Å": [1.9, 2.3, 2.4, 2.6, 2.6, 3.0], "spacing_Å": 3.1, "hidden_share": 0.81, "widest_opening_Å": 2.4, "charge_e": -0.85, "dipole_e_Å": -1.07, "levels_from_the_vacuum_eV": {"highest_filled": -8.44, "lowest_empty": -3.35}}]}, "full_layer": {"criterion": "By our own criterion the layer is full once further molecules would each gain over 0.5 eV less than the first, on average. That is the least limit that we use.", "molecules": 5, "per_nm2": 3.4, "count_by_each_method_among_the_listed_coverages": {"r²SCAN+rVV10": 5, "rev-vdW-DF2": 5, "optB88-vdW": 5, "HSE06-D3(BJ)": 5, "ωB97M-V": 5}}, "values": [{"quantity": "the energy of adding the first molecule", "eV": {"r²SCAN+rVV10": -0.07, "rev-vdW-DF2": -0.05, "optB88-vdW": -0.14, "HSE06-D3(BJ)": -0.09, "ωB97M-V": -0.08}, "agreement": "The slab's 5 methods with dispersion agree on the sign, and span 0.09 eV, or 129% of r²SCAN+rVV10's value."}, {"quantity": "the mean energy of adding a molecule, up to the full layer", "eV": {"r²SCAN+rVV10": 0.11, "rev-vdW-DF2": 0.19, "optB88-vdW": 0.04, "HSE06-D3(BJ)": 0.18, "ωB97M-V": 0.07}, "agreement": "The slab's 5 methods with dispersion agree on the sign, and span 0.15 eV, or 136% of r²SCAN+rVV10's value."}], "structure": {"about": "The full layer as r²SCAN+rVV10 relaxed it, in Å, without the hydrogens on carbon. The vacuum lies along +z.", "cell_in_the_plane": [[12.05, 0.0], [-0.18, 12.04]], "molecules": ["O 6.60 7.83 15.50; C 6.36 6.66 15.57; O 7.26 5.67 15.49; C 4.92 6.11 15.67; F 4.59 5.64 14.45; F 4.83 5.11 16.54; F 4.07 7.07 16.00", "O 9.06 3.36 17.12; C 7.86 3.23 17.15; O 7.08 2.83 16.16; C 7.07 3.60 18.42; F 5.84 3.11 18.42; F 7.72 3.16 19.49; F 7.00 4.94 18.50", "O 13.82 5.05 15.55; C 12.87 4.83 16.24; O 11.63 5.26 16.02; C 12.94 3.99 17.53; F 12.56 4.72 18.58; F 12.11 2.94 17.43; F 14.17 3.54 17.73", "O 6.69 10.87 17.10; C 7.40 10.43 16.24; O 7.20 10.56 14.93; C 8.72 9.71 16.59; F 9.36 9.25 15.52; F 9.52 10.61 17.20; F 8.51 8.71 17.44", "O 13.12 0.51 15.20; C 12.28 0.49 16.05; O 11.00 0.81 15.90; C 12.61 -0.02 17.48; F 11.70 0.32 18.38; F 12.67 -1.36 17.41; F 13.80 0.43 17.87"], "atoms_of_the_face_that_they_are_bonded_to": "Si 5.87 11.40 14.38; Si 10.22 0.74 14.43; Si 8.58 5.62 14.49; Si 7.32 1.96 14.77; Si 11.31 6.48 14.92"}, "run_times": ["search for a layer's packing with the learned potential PET-MAD and D3(BJ), 7 runs (108 to 150 atoms): 1 to 387 s each on 32 vCPUs (Intel Xeon).", "r²SCAN+rVV10 relaxation, with the learned potential PET-MAD choosing the steps, 3 runs (101 to 121 atoms): 16 to 114 s each on 16 vCPUs (AMD EPYC, Intel Xeon).", "r²SCAN+rVV10 single point, with a search for lower electronic states, 9 runs (101 to 131 atoms): 39 to 181 s each on 16 vCPUs (AMD EPYC, Intel Xeon).", "anneals by molecular dynamics, and relaxations with a learned potential, and not DFT, 6 runs (106 to 131 atoms): 48 to 148 s each on one shared H100.", "r²SCAN+rVV10 start of a relaxation, with the learned potential PET-MAD choosing the steps, 30 runs (106 to 131 atoms): 36 to 300 s each on 16 vCPUs (AMD EPYC, Intel Xeon).", "r²SCAN+rVV10 relaxation of a molecule in the DFT code, with the learned potential PET-MAD choosing the steps, 2 runs (3 to 8 atoms): 30 to 36 s each on 8 vCPUs (Intel Xeon).", "r²SCAN+rVV10 single point of a molecule in the DFT code, with a search for lower electronic states, 2 runs (3 to 8 atoms): 43 to 44 s each on 8 vCPUs (Intel Xeon).", "search for a layer's weakest molecule with the learned potential PET-MAD and D3(BJ) (136 atoms): 83 s on 16 vCPUs (Intel Xeon).", "rev-vdW-DF2 single point, with a search for lower electronic states, 7 runs (101 to 131 atoms): 31 to 220 s each on 16 vCPUs (AMD EPYC, Intel Xeon).", "optB88-vdW single point, with a search for lower electronic states, 7 runs (101 to 131 atoms): 31 to 105 s each on 16 vCPUs (AMD EPYC, Intel Xeon).", "HSE06-D3(BJ) single point, with a search for lower electronic states (101 atoms): 18 s on one H200.", "ωB97M-V single point, with a search for lower electronic states (101 atoms): 23 s on one H200.", "HSE06-D3(BJ) single point, with a search for lower electronic states, 6 runs (106 to 131 atoms): 163 to 455 s each on 16 vCPUs (AMD EPYC, Intel Xeon).", "ωB97M-V single point, with a search for lower electronic states, 6 runs (106 to 131 atoms): 537 to 1,984 s each on 16 vCPUs (AMD EPYC, Intel Xeon).", "rev-vdW-DF2 single point of a molecule in the DFT code, with a search for lower electronic states, 2 runs (3 to 8 atoms): 30 to 44 s each on 8 vCPUs (Intel Xeon).", "optB88-vdW single point of a molecule in the DFT code, with a search for lower electronic states, 2 runs (3 to 8 atoms): 33 to 43 s each on 8 vCPUs (Intel Xeon).", "HSE06-D3(BJ) single point of a molecule in the DFT code, with a search for lower electronic states, 2 runs (3 to 8 atoms): 32 to 34 s each on 8 vCPUs (AMD EPYC, Intel Xeon).", "ωB97M-V single point of a molecule in the DFT code, with a search for lower electronic states, 2 runs (3 to 8 atoms): 71 to 93 s each on 8 vCPUs (AMD EPYC, Intel Xeon)."]}